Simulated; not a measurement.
{"formula": "Ag2ZnNiF6", "space_group": "P-1", "property": "effective masses", "method": {"name": "r²SCAN+U without spin–orbit coupling or phonons, as the bare bands' conductivity masses, averaged over each edge's carriers at 300 K", "program": "The DFT code and BoltzTraP2 26.3.1"}, "notes": ["A carrier's mass is the harmonic mean over directions.", "The distance to the next band is the least at one k-point, among the states within 0.1 eV of the edge.", "The moments are held in their order, which a real crystal may have lost at 300 K. Another order, even of nearly the same energy, can halve or double a heavy mass.", "These masses can depend strongly on the U, and with the same U two codes differed by a quarter in one of our tests. Real carriers in such a crystal may hop as small polarons, which are left out.", "The remaining notes are on the crystal's structure and ground state.", "The crystal's structure is within 0.1 Å of space group C2/m.", "In our tests on five chlorides and bromides, the gap in r²SCAN with a U was up to 1.5 eV too narrow. We have tested no fluoride, whose gap may be several eV too narrow.", "r²SCAN+U can choose the wrong magnetic order, or give one to a crystal that really has none."], "caution": "Some of these results are doubtful; see the notes after them.", "structure": {"cell": {"a": 5.557, "b": 5.554, "c": 5.568, "alpha": 119.73, "beta": 119.22, "gamma": 90.76}, "sites": [["Ag", "2i", 0.2562, 0.7493, 0.5053], ["Zn", "1a", 0, 0, 0], ["Ni", "1e", 0.5, 0.5, 0], ["F", "2i", 0.163, 0.2585, 0.9193], ["F", "2i", 0.295, 0.2947, 0.5023], ["F", "2i", 0.3016, 0.7993, 0.0005]], "relaxed_in": "r²SCAN+U (U = 2.4 eV on Ni)", "starting_structure": "a calculated one from the Alexandria database"}, "values": {"electron_mass_mₑ": 0.46, "electron_masses_by_direction_mₑ": {"at 7° from [101]": 0.43, "at 7° from [011]": 0.46, "along [110]": 0.47}, "electron_density_of_states_mass_mₑ": 0.45, "effective_density_of_conduction_states_at_300_K_per_cm3": 7.6e+18, "distance_to_the_next_conduction_band_of_its_spin_eV": 1.96, "hole_mass_mₑ": 9.5, "hole_masses_by_direction_mₑ": {"at 18° from [101]": 6.9, "at 11° from [110]": 9.6, "at 15° from [011]": 16}, "hole_density_of_states_mass_mₑ": 17, "effective_density_of_valence_states_at_300_K_per_cm3": 1.8e+21, "distance_to_the_next_valence_band_of_its_spin_eV": 0.0}, "ground_state": {"method": "r²SCAN+U", "program": "dft", "energy_above_hull_meV_per_atom": 2, "magnetic_order": "antiferromagnetic"}, "notes_on_the_results": {"notes": ["The magnetic cell is twice as large as the crystal's primitive cell. That folds the bands, so the next band can be the same one, brought from another wavevector.", "The interpolation failed our checks on a uniform k-mesh of 216 points, so these masses are from one of 576, with any finer points near the band edges."], "on_the_method": {"known_error": "We have no test on magnets or on bands as narrow as its holes', whose masses depend strongly on the functional and the U, and whose real carriers often hop as small polarons."}}, "run_times": {"this_property": ["r²SCAN+U single point with band energies, 14 runs (20 atoms, 196 k-points, spin-polarised): from 50 s to 84 s (both of those: bands at 320 k-points) on 16 vCPUs, summing to 16 min.", "BoltzTraP2, band interpolation and Boltzmann transport (20 atoms, 36 bands, 637 irreducible k-points): 17 s on 4 vCPUs (Intel Xeon).", "BoltzTraP2, band interpolation and Boltzmann transport (20 atoms, 36 bands, 1,835 irreducible k-points): 91 s on 32 vCPUs (AMD EPYC).", "Together these used 5.2 vCPU-hours."]}}